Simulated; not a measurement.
{"formula": "BaVO3Cl", "space_group": "Pnma", "property": "Seebeck coefficient against doping and temperature", "of": {"carriers": "electrons"}, "method": {"name": "Boltzmann equation at a constant relaxation time, on HSE06's bands with spin–orbit coupling, as our own script fitted them to its levels and r²SCAN's", "program": "The DFT code and BoltzTraP2 26.3.1", "known_error": "In our only tests with gaps over 1 eV in r²SCAN, on three oxides and TiCoSb, whose gaps reach 2.2 eV, it fell short of all 14 measured coefficients, typically by a third. Our checks add no k-points between the lines that a note describes, so a value can occasionally be off by several times what they show, above all where many bands cross near an edge, as in a supercell."}, "notes": ["Each mass is that of one parabolic band with as many electrons and the same conductivity or Seebeck coefficient.", "The values without an axis are for grains of all orientations side by side.", "While one sign of carrier conducts, the coefficient depends on how the relaxation time changes with energy, and not on its length. The second set of values has scattering in proportion to the density of states, which in doped crystals missed measurements by more, nearly always falling short, and sometimes had the wrong sign.", "The highest power factor is sought among the dopings of 10¹⁷ to 10²¹ per cm³ that give the coefficient the carriers' own sign, and leave the Fermi level within 0.5 eV of the gap.", "Doping only moves the Fermi level in the static crystal's bands, which is crude at 10²¹ per cm³. Phonon drag and polarons are left out, and whether the crystal can be so doped or so heated isn't calculated.", "The remaining notes are on the crystal's structure and ground state.", "In our tests on thirteen oxides of pentavalent V, the gap in r²SCAN was from 13% narrower than the measured one to 30% wider, and more often wider."], "values": {"net_doping_per_cm3": [1e+18, 1e+19, 1e+20, 1e+21], "seebeck_coefficient_microvolt_per_K": {"300 K": [-637, -439, -246, -84], "600 K": [-716, -517, -320, -128], "900 K": [-750, -551, -353, -155]}, "seebeck_coefficient_with_scattering_by_density_of_states_microvolt_per_K": {"300 K": [-572, -375, -183, -30], "600 K": [-662, -463, -267, -84], "900 K": [-709, -511, -313, -119]}, "seebeck_coefficient_by_axis_microvolt_per_K": {"a": {"300 K": [-621, -423, -229, null], "600 K": [null, null, null, null], "900 K": [null, null, null, null]}, "b": {"300 K": [-647, -449, -257, -98], "600 K": [-729, -531, -333, -141], "900 K": [-761, -562, -364, -165]}, "c": {"300 K": [-606, -408, -212, -21], "600 K": [-666, -467, -268, -64], "900 K": [-700, -501, -302, -97]}}, "conductivity_over_relaxation_time_1e18_per_ohm_m_s": {"300 K": [0.0093, 0.093, 0.9, 6.6], "600 K": [0.0061, 0.061, 0.6, 4.8], "900 K": [0.0042, 0.042, 0.41, 3.4]}, "conductivity_over_relaxation_time_by_axis_1e18_per_ohm_m_s": {"a": {"300 K": [0.0054, 0.054, 0.51, null], "600 K": [null, null, null, null], "900 K": [null, null, null, null]}, "b": {"300 K": [0.019, 0.19, 1.8, 15], "600 K": [0.014, 0.14, 1.4, 11], "900 K": [0.01, 0.1, 0.99, 8.6]}, "c": {"300 K": [0.0036, 0.036, 0.33, 1.6], "600 K": [0.0017, 0.017, 0.16, 0.95], "900 K": [0.00091, 0.009, 0.087, 0.6]}}, "fermi_level_above_the_conduction_band_bottom_eV": {"300 K": [-0.13, -0.07, 0.0, 0.09], "600 K": [-0.32, -0.21, -0.08, 0.06], "900 K": [-0.54, -0.36, -0.18, 0.01]}, "conductivity_mass_in_electron_masses": {"300 K": [3.0, 3.0, 3.1, 4.3], "600 K": [4.6, 4.6, 4.7, 5.9], "900 K": [6.7, 6.7, 6.8, 8.2]}, "seebeck_mass_in_electron_masses": {"300 K": [3.0, 3.0, 3.1, 2.9], "600 K": [2.8, 2.8, 2.8, 2.5], "900 K": [2.4, 2.4, 2.4, 2.1]}, "highest_power_factor_over_relaxation_time_1e10_W_per_m_K2_s": {"300 K": 6.6, "600 K": 9.2, "900 K": 8.8}, "doping_at_that_power_factor_per_cm3": {"300 K": 3e+20, "600 K": 5e+20, "900 K": 6e+20}, "seebeck_coefficient_at_that_power_factor_microvolt_per_K": {"300 K": -162, "600 K": -188, "900 K": -198}, "gap_of_these_bands_eV": 3.63}, "structure": {"cell": {"a": 10.516, "b": 5.271, "c": 7.387}, "sites": [["Ba", "4c", 0.1958, 0.25, 0.0972], ["V", "4c", 0.0428, 0.25, 0.5485], ["O", "4c", 0.143, 0.25, 0.7142], ["O", "8d", 0.0932, 0.5073, 0.4058], ["Cl", "4c", 0.3956, 0.25, 0.4251]], "relaxed_in": "r²SCAN", "starting_structure": "a calculated one from the Materials Project"}, "ground_state": {"method": "r²SCAN", "program": "dft", "energy_above_hull_meV_per_atom": 0, "magnetic_order": "none"}, "notes_on_the_results": {"notes": ["The bands are r²SCAN's, corrected by a fit to HSE06's own levels at 38 k-points. Near the edges the fit misses a point that is left out of it by about 4 meV, on average.", "The bands have a gap of 3.63 eV, against a gap of 2.51 eV in r²SCAN with spin–orbit coupling.", "Within 0.3 eV of their bottom, the conduction bands have minima at Γ (one valley).", "The sums count the calculated bands' states within 1.2 eV of the band edges, with BoltzTraP2's limit on the Fermi function's argument (fd._FD_XMAX) set to 60. For the second set, our script finds the mean squared velocity at each energy in bins of 0.005 meV, on up to eight randomly shifted k-meshes.", "BoltzTraP2 interpolated the bands from 133 k-points that symmetry leaves distinct, and misses further points near the edges by about 1 meV. The crystal's lattice planes lie up to 10.5 Å apart, so each k-point near a band edge was put on a line of 12 across the zone, at right angles to those planes. As a check, the sums were repeated with lines of half as many, and with a Fourier series that is smoother from one line to the next, each time with other random shifts. That changes the given tables of Seebeck coefficients and conductivities by 5% or less, with a coefficient's size taken as at least 86 μV/K and at most 500. Any that it changes by over 5%, or doesn't give, is null, as is an axis's coefficient wherever its conductivity is. So is any mass or power factor that rests on one, or itself changes by over 10%, or whose best doping isn't settled."]}, "run_times": {"this_property": ["r²SCAN+SOC single point with band energies, 4 runs (24 atoms, 45 k-points): from 14 s (bands at 3 k-points) to 39 s (bands at 51 k-points) on 16 vCPUs (AMD EPYC), summing to 93 s.", "Gaussian-process model of a hybrid's correction to the bands, 3 runs: 1 to 2 s each on 4 vCPUs (Intel Xeon), summing to 4 s.", "HSE06+SOC single point with band energies, 5 runs (24 atoms, 18 k-points, bands at 6 k-points, light settings): 98 s to 3.0 min each on 32 vCPUs (AMD EPYC), summing to 10 min.", "r²SCAN+SOC single point with band energies, 2 runs (24 atoms, 45 k-points): 78 s (bands at 44 k-points) and 87 s (bands at 43 k-points) on 16 vCPUs (Intel Xeon).", "BoltzTraP2, band interpolation and Boltzmann transport, 3 runs (24 atoms, 24 bands): from 16 s to 26 s (both of those: 133 irreducible k-points) on 4 vCPUs (AMD EPYC), summing to 62 s.", "BoltzTraP2, band interpolation and search for valleys (24 atoms, 24 bands, 52 irreducible k-points): 3 s on 4 vCPUs (AMD EPYC).", "Together these used 6.8 vCPU-hours."]}}